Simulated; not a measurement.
{"formula": "CaMgSb", "space_group": "I4/mmm", "property": "relaxed structure and formation energy", "method": {"name": "r²SCAN+rVV10", "program": "dft"}, "notes": ["A learned potential took the relaxation's first steps, and DFT finished it. No distortion of lower symmetry was looked for, except any that an order of spins or orbitals brings, so the crystal may be unstable against one.", "The values with spin–orbit coupling rest on a further run, with no atom moved. All the others leave it out.", "The hull is built from a list of measured and predicted phases of these elements, in the same method. Most of those were relaxed by a learned potential and then loosely by DFT, which in a few left the potential's cell as it was.", "The states at the Fermi level are averaged over about 0.1 eV.", "The formation energy is relative to fcc Ca, hcp Mg and rhombohedral Sb.", "Our list of phases has no other structure of this formula, so none was compared."], "values": {"formation_energy_eV_per_atom": -0.873, "energy_above_hull_meV_per_atom": 14, "cohesive_energy_eV_per_atom": 3.15, "band_gap_eV": 0.0, "states_at_fermi_level_per_eV_per_atom": 0.21, "unenhanced_sommerfeld_coefficient_mJ_per_K2_per_mol_of_atoms": 0.49, "density_g_per_cm3": 3.9, "volume_Å3_per_atom": 26.41, "magnetic_order": "none", "formation_energy_with_spin_orbit_eV_per_atom": -0.873, "band_gap_with_spin_orbit_eV": 0.0, "states_at_fermi_level_with_spin_orbit_per_eV_per_atom": 0.21, "dimensions_of_bonding": 3, "is_polar": false, "nearest_neighbours_Å": {"Mg–Sb": 3.07, "Ca–Sb": 3.19}, "neighbours": {"Ca": "5 Sb (4 at 3.19 and 1 at 3.21 Å) and 4 Mg at 3.50 Å", "Mg": "4 Sb at 3.07 Å, 4 Mg at 3.14 Å and 4 Ca at 3.50 Å", "Sb": "4 Mg at 3.07 Å and 5 Ca (4 at 3.19 and 1 at 3.21 Å)"}, "lowest_mixture_of_other_formulas": [{"formula": "Ca2MgSb2", "space_group": "Cmc2_1", "share_of_atoms": 0.833, "formation_energy_eV_per_atom": -1.065, "structure_is_from": "OQMD"}, {"formula": "Mg", "share_of_atoms": 0.167}], "energy_above_that_mixture_meV_per_atom": 14}, "structure": {"cell": {"a": 4.442, "c": 16.061}, "sites": [["Ca", "4e", 0, 0, 0.1681], ["Mg", "4c", 0, 0.5, 0], ["Sb", "4e", 0, 0, 0.3679]], "relaxed_in": "r²SCAN+rVV10", "before_relaxation": {"source": "a calculated one from the Alexandria database", "space_group": "I4/mmm", "cell": {"a": 4.475, "c": 16.208}, "sites": [["Ca", "4e", 0, 0, 0.1681], ["Mg", "4c", 0, 0.5, 0], ["Sb", "4e", 0, 0, 0.3678]]}}, "notes_on_the_results": {"notes": ["The relaxed crystal is itself among the listed phases, one from Alexandria.", "No moments survive from a start with parallel spins.", "It has no gap, as the valence and conduction bands overlap, by at least 0.64 eV.", "With spin–orbit coupling it has no gap, as the valence and conduction bands overlap by at least 0.64 eV. Without it there is none, as they overlap by at least 0.64 eV. The two overlaps come from different k-points, so a change in them needn't all be the coupling's."], "on_the_method": {"known_error": "On compounds with a large volume per atom in our tests, it missed measured formation enthalpies by 0.06 eV per atom and volumes by 1.7% on average. Its competing phases and elements may have used any of our builds. Put on one zero, their energies agreed within 0.13 meV per atom in nine of ten, but about one magnetic run in fifty ended in another state."}}, "run_times": {"relaxation_and_ground_state": ["The learned potential PET-MAD, first guess at the structure, which DFT may not use (6 atoms): 13 s on 4 vCPUs (AMD EPYC).", "r²SCAN+rVV10 single point, 4 runs (6 atoms): from 7 s (243 k-points, light settings) to 13 s (243 k-points, spin-polarised, light settings) on 4 vCPUs (AMD EPYC), summing to 42 s.", "r²SCAN+rVV10 relaxation (6 atoms, 243 k-points, 5 steps): 16 s on 4 vCPUs (AMD EPYC).", "r²SCAN+rVV10 single point with band energies, 2 runs (6 atoms, 400 k-points): 8 s (bands at 157 k-points) and 9 s (bands at 545 k-points) on 16 vCPUs (AMD EPYC).", "r²SCAN+rVV10 single point with band energies, 2 runs (6 atoms, 400 k-points): 10 s (bands at 21 k-points) and 10 s (bands at 20 k-points) on 4 vCPUs (AMD EPYC).", "r²SCAN+rVV10 single point with density of states (6 atoms, 147 k-points, 1,176-point k-mesh for the density of states): 18 s on 4 vCPUs (AMD EPYC).", "r²SCAN+rVV10+SOC single point with density of states (6 atoms, 147 k-points, 1,176-point k-mesh for the density of states): 14 s on 16 vCPUs (AMD EPYC).", "r²SCAN+rVV10+SOC single point with band energies (6 atoms, 147 k-points, bands at 11 k-points): 8 s on 16 vCPUs (AMD EPYC).", "Together these used 18 vCPU-minutes."]}}